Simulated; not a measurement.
{"formula": "KOsONCl5", "space_group": "P2_1/m", "property": "Mössbauer parameters", "of": {"nucleus": "189Os"}, "method": {"name": "r²SCAN+rVV10", "program": "dft", "known_error": "These runs use the DFT code's usual PAW data, as the ground state did."}, "notes": ["The parameters are for atoms at rest. Velocities are for the γ ray of 36.2 keV. The coupling is eQVzz, for the ground level's tabulated quadrupole moment Q of +860 mb (Stone, IAEA, INDC(NDS)-0833, 2021).", "The hyperfine field rests on the calculated magnetic order, leaves out its orbital and dipolar parts, which can be as large, and isn't given as a value. It has hardly been tested at this nucleus, and may be several times off.", "The isomer shift is against a source of ¹⁸⁹Ir, from the density at the nucleus by a straight line that is fitted to the measured shifts of 5 sites. So few sites, none of them in an alloy, make the known error itself unsure, and three of them are complex ions, which we calculated in salts of our own choice. We haven't compared this nucleus's calculated couplings with measured ones.", "Spin–orbit coupling is left out, which can move the gradients at and beside Os. In our tests it moved some heavy elements' by next to nothing, and Bi's in Bi₂Se₃ by over half.", "The gradients are those of the magnetic state, whose order, uneven filling of the orbitals or slight distortion can give a site a gradient or an asymmetry that the structure's symmetry forbids.", "The gradient at Os depends on how its open d shell is filled, which spin–orbit coupling, left out here, can change. In our tests on four salts of Fe with nearly degenerate d orbitals, the splittings were mostly 1.6 to 3 times too large.", "The remaining notes are on the crystal's structure and ground state.", "Without a U, the gap in r²SCAN+rVV10 of a compound with moments on an open d shell can be several times too narrow.", "The magnetic orders were compared without spin–orbit coupling, which is strong on Os, and can change which is lowest.", "r²SCAN+rVV10 can choose the wrong magnetic order, or give one to a crystal that really has none."], "structure": {"cell": {"a": 5.763, "b": 6.783, "c": 11.186, "beta": 100.55}, "sites": [["K", "2e", 0.2314, 0.25, 0.4112], ["Os", "2e", 0.0556, 0.25, 0.7705], ["O", "2e", 0.4386, 0.25, 0.9774], ["N", "2e", 0.2842, 0.25, 0.8972], ["Cl", "2e", 0.7555, 0.25, 0.5935], ["Cl", "4f", 0.1594, 0.5049, 0.1544], ["Cl", "4f", 0.2397, 0.007, 0.6705]], "relaxed_in": "r²SCAN+rVV10", "starting_structure": "a calculated one from the Open Quantum Materials Database"}, "values": {"sites": {"Os": {"isomer_shift_mm_per_s": 0.14, "quadrupole_coupling_mm_per_s": -19.63, "Vzz_1e21_V_per_m2": -27.6, "asymmetry": 0.01, "Vzz_axis": "towards a neighbouring N", "contact_hyperfine_field_T": null}}}, "ground_state": {"method": "r²SCAN+rVV10", "program": "dft", "energy_above_hull_meV_per_atom": 17, "magnetic_order": "antiferromagnetic"}, "notes_on_the_results": {"notes": ["At Os the calculation gives a contact hyperfine field of size 21.4 T.", "By Löwdin's projections in the DFT code, Os's d orbitals hold 6.26 electrons, and dxy + dx²−y² − (dxz + dyz)/2 − dz² is +0.01, with z along the axis of Vzz. These counts move charge from anions to cations, so they compare only between sites with like neighbours, and to about 0.03 electron. A positive imbalance makes Vzz more positive, but uneven p orbitals, which aren't counted, often outweigh it.", "The remaining notes are on the crystal's structure and ground state.", "Started from a learned potential's guess instead, DFT relaxes the crystal into another form, with space group P2_1/m and 24.91 Å³ per atom, which is 4 meV per atom lower."]}, "run_times": {"this_property": ["r²SCAN+rVV10 single point with electric field gradients (36 atoms, 56 k-points, spin-polarised): 73 s on 16 vCPUs (Intel Xeon).", "r²SCAN+rVV10 single point (36 atoms, 56 k-points, spin-polarised): 3.0 min on 16 vCPUs (Intel Xeon).", "Together these used 67 vCPU-minutes."]}}